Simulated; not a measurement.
{"property": "migration barrier of a dopant or an impurity", "host": "Cu", "host_structure": "fcc", "guest": "Mn", "defect": "Mn on a site of Cu, paired with a vacancy of Cu", "definition": "The highest point of the lowest path that was found on which the guest can travel without end in at least one direction, counted from the defect's lowest form (a form is a relaxed local minimum). As for diffusion in equilibrium, the path needn't pass through that form, though a guest that starts there has to get out of it first. Only paths on which the vacancy stays within 3.6 Å of the guest's site count, so the path has any way that the vacancy needs round the guest as well as their exchange. It leaves out the energy to form the vacancy.", "method": "Plane-wave PAW DFT in our DFT code, on the host's r²SCAN lattice, with the supercell fixed and all atoms free. Forms were relaxed from many starts and joined by climbing-image elastic bands, in r²SCAN at 420 eV, in 108 sites with 2×2×2 k-points. In all it took 9 relaxations and 8 bands in r²SCAN. r²SCAN's barrier is from single points on the deciding structures, at 520 eV with 4×4×4 k-points. The moments were free, from one start in which none was reversed. There is no zero-point, thermal, spin–orbit or added dispersion term.", "known_errors": "r²SCAN missed 10 measured activation energies of solutes in Cu and Al by 0.23 eV on average (at worst 0.56 too low). No other host was checked. The search can miss a lower form or path. A second one, with other random starts and twice the effort, moved 3 of 97 barriers by over 0.1 eV. VASP, on the same structures, came within 0.02 eV of 18 r²SCAN barriers of closed-shell defects in hosts with a gap, on average, and 0.11 at worst.", "migration_barrier_eV": {"r2SCAN": 0.75}, "r2SCAN_barrier_is_for_travel": "in all three dimensions", "highest_hop_in_which_the_guest_moves": {"top_over_the_lowest_form_eV": {"r2SCAN": 0.59}, "top_over_its_own_lower_end_in_r2SCAN_as_relaxed_eV": 0.62}, "diffusion_by_thermal_vacancies": {"about": "The activation energy is the formation energy, less the binding (positive if they attract), plus the migration barrier, all in r²SCAN.", "r2SCAN_vacancy_formation_eV": 1.18, "r2SCAN_binding_of_the_lowest_pair_eV": 0.06, "r2SCAN_activation_energy_eV": 1.87}, "directions": {"about": "These are r²SCAN's as relaxed, and those by extent count from form A. Directions and planes are in the conventional cell, and stand for their equivalents, which together may span more dimensions than one path does. All but the lowest had a lighter search, and so are upper bounds.", "r2SCAN_barriers_by_extent_of_travel_eV": {"in all three dimensions": 0.77}}, "path": {"about": "Structures and energies here are r²SCAN's as relaxed, before the final single points, and energies count from form A. A letter stands for all of a form's copies by symmetry, and a hop may be taken either way. Up to five of the lowest forms are listed, with those on the path. Other atoms than those named may lie well off their sites.", "forms": {"A": {"r2SCAN_energy_eV": 0.0, "is": "Mn on a site of Cu, with a site of Cu empty 2.5 Å from its own. Nearest to the guest are 11 Cu at 2.53 to 2.64 Å."}, "B": {"r2SCAN_energy_eV": 0.04, "is": "Mn on a site of Cu, with a site of Cu empty 3.6 Å from its own. Nearest to the guest are 12 Cu at 2.55 to 2.56 Å."}}, "hops": [{"hop": 1, "between": ["A", "B"], "largest_moves": "Cu by 2.5 Å", "r2SCAN_energies_along_it_eV": [0.0, 0.17, 0.6, 0.77, 0.61, 0.22, 0.04], "is_the_highest": true}, {"hop": 2, "between": ["A", "A"], "largest_moves": "Mn by 2.3 Å", "r2SCAN_energies_along_it_eV": [0.0, 0.13, 0.47, 0.62, 0.45, 0.14, 0.0]}], "a_sequence_of_hops_that_repeats": [1, 1, 2], "at_the_highest_saddle": "Nearest to the guest are 12 Cu at 2.51 to 2.71 Å."}, "r2SCAN_as_relaxed_by_sites_in_the_supercell_eV": {"108": 0.77}, "structures": {"about": "The cells are the host's r²SCAN ones. The atoms are those within 4.5 Å of the guest, in Å from it, as r²SCAN relaxed them. The saddle needn't lie beside the lowest form.", "space_group": "Fm-3m (225)", "conventional_cell_ang": [[3.577, 0.0, 0.0], [0.0, 3.577, 0.0], [0.0, 0.0, 3.577]], "supercell_ang": [[0.0, 0.0, 10.73], [10.73, 0.0, 0.0], [0.0, 10.73, 0.0]], "lowest_form": ["Mn 0.00 0.00 0.00", "Cu -0.08 1.73 1.84", "Cu -0.08 1.74 -1.84", "Cu 1.74 -0.08 1.84", "Cu 1.74 -0.08 -1.84", "Cu -1.88 1.73 0.00", "Cu 1.73 -1.88 0.00", "Cu -1.87 -0.07 -1.80", "Cu -1.88 -0.07 1.80", "Cu -0.07 -1.88 -1.80", "Cu -0.07 -1.88 1.80", "Cu -1.87 -1.87 0.00", "Cu -0.06 3.45 0.00", "Cu 3.45 -0.06 0.00", "Cu -0.08 -0.08 -3.58", "Cu -0.08 -0.08 3.58", "Cu -3.66 -0.08 0.00", "Cu -0.08 -3.66 0.00", "Cu 1.71 3.47 1.78", "Cu 1.71 3.47 -1.78", "Cu 3.48 1.70 -1.78", "Cu 3.48 1.70 1.78", "Cu 1.71 1.71 3.58", "Cu 1.71 1.71 -3.59", "Cu -1.87 3.50 -1.79", "Cu -1.87 3.50 1.79", "Cu 3.50 -1.87 1.79", "Cu 3.50 -1.87 -1.79", "Cu -1.88 1.71 -3.59", "Cu -1.88 1.71 3.59", "Cu 1.71 -1.89 3.59", "Cu 1.71 -1.89 -3.59", "Cu -3.66 1.71 1.79", "Cu -3.66 1.71 -1.79", "Cu 1.71 -3.67 1.79", "Cu 1.71 -3.67 -1.79", "Cu -1.87 -1.87 -3.58", "Cu -1.87 -1.87 3.58", "Cu -3.66 -1.87 1.78", "Cu -3.66 -1.87 -1.78", "Cu -1.87 -3.66 1.78", "Cu -1.87 -3.66 -1.78"], "highest_saddle": ["Mn 0.00 0.00 0.00", "Cu -1.79 1.76 0.00", "Cu 1.73 -0.09 1.84", "Cu 1.73 -0.09 -1.84", "Cu 1.72 -1.90 0.00", "Cu -0.11 1.68 -1.95", "Cu -0.11 1.68 1.95", "Cu -1.88 -0.09 -1.80", "Cu -1.88 -0.10 1.80", "Cu -0.07 -1.89 -1.79", "Cu -0.07 -1.89 1.79", "Cu -1.86 -1.89 0.00", "Cu 0.85 2.57 0.00", "Cu 3.44 -0.07 0.00", "Cu -0.09 -0.14 3.61", "Cu -0.09 -0.14 -3.61", "Cu -3.64 -0.08 0.00", "Cu -0.07 -3.70 0.00", "Cu 3.46 1.69 1.78", "Cu 3.46 1.69 -1.78", "Cu -1.84 3.47 -1.79", "Cu -1.84 3.47 1.79", "Cu 3.49 -1.89 -1.78", "Cu 3.49 -1.89 1.78", "Cu 1.72 1.68 3.63", "Cu 1.72 1.68 -3.63", "Cu 1.74 3.51 -1.94", "Cu 1.74 3.51 1.94", "Cu -3.64 1.69 -1.77", "Cu -3.64 1.70 1.77", "Cu 1.71 -1.91 3.58", "Cu 1.71 -1.91 -3.58", "Cu -1.91 1.68 -3.62", "Cu -1.91 1.68 3.62", "Cu 1.71 -3.70 -1.78", "Cu 1.71 -3.70 1.78", "Cu -1.88 -1.90 -3.57", "Cu -1.88 -1.90 3.57", "Cu -3.66 -1.89 -1.77", "Cu -3.66 -1.89 1.77", "Cu -1.86 -3.69 1.77", "Cu -1.86 -3.69 -1.77"]}, "warnings_in_any_run_including_those_set_aside": {"cutoff_below_recommended": "The cutoff of 420 eV is below the recommended 500 eV."}, "run_times": ["a stretch of the search, which is many r²SCAN relaxations and elastic bands, in our DFT code (107 atoms): 6,089 s on 32 vCPUs (AMD EPYC).", "r²SCAN single point, at the higher cutoff and on the finer mesh, in our DFT code, 4 runs (107 atoms): 415 to 509 s each on 16 vCPUs (AMD EPYC).", "r²SCAN single point, at the higher cutoff and on the finer mesh, in our DFT code, 7 runs (107 atoms): 593 to 1,451 s each on 32 vCPUs (AMD EPYC, Intel Xeon).", "r²SCAN relaxation and single point of a cell without the pair, in our DFT code, 3 runs (107 to 108 atoms): 389 to 759 s each on 16 vCPUs (AMD EPYC).", "r²SCAN relaxation and single point of a cell without the pair, in our DFT code, 2 runs (108 atoms): 758 to 1,670 s each on 32 vCPUs (AMD EPYC, Intel Xeon)."]}